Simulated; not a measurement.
{"formula": "CsBeAsO4", "space_group": "Pna2_1", "property": "phonon spectrum", "method": {"name": "harmonic phonons by finite displacements in r²SCAN", "program": "The DFT code for the forces and phonopy 4.13 for the interpolation, with our own scripts for the force constants and sums", "known_error": "In our tests of r²SCAN on insulators without moments, the highest optical frequency at Γ, without any longitudinal shift, was typically 1.3% from the measured one (91 crystals) and the entropy at 298 K 1.2% (62), with nine in ten within about 6 and 4%, but one soft polar mode was 30% too low."}, "notes": ["The force constants are from frozen waves at 8 distinct wavevectors, on a superlattice that is at least 10 Å across.", "The LO–TO splitting is from Born charges and ε∞ found by perturbation theory with r²SCAN.", "The optical frequencies at Γ are without the shift of the longitudinal modes.", "The sums over the modes are given whether or not the crystal survives to each temperature, and leave out anharmonicity and thermal expansion.", "An instability between the calculated wavevectors could be missed, as could a weak one to a uniform strain.", "The Debye temperature is that of a Debye spectrum with the same mean frequency, and can lie far from the usual one, which rests on the sound waves.", "The dispersion's lines are in the reciprocal axes of the conventional cell, and run from Γ up to the wave that doubles the primitive cell. A point with * is interpolated, which is least sure for the lowest branches, and can make a real mode imaginary. At ζ = 0 the longitudinal modes have their shift for that direction.", "Wavevectors q are in the reciprocal axes of the conventional cell.", "The remaining notes are on the crystal's structure and ground state.", "The gap in r²SCAN is typically 20 to 30% too narrow, by our tests."], "caution": "Some of these results are doubtful; see the notes after them.", "values": {"has_imaginary_modes": null, "highest_frequency_cm-1": 1031, "optical_frequencies_at_gamma_cm-1": [16, 38, 54, 56, 58, 61, 66, 66, 71, 76, 82, 86, 86, 90, 94, 107, 109, 116, 117, 150, 161, 172, 181, 188, 192, 212, 221, 222, 236, 245, 252, 268, 272, 293, 296, 299, 316, 328, 335, 350, 350, 364, 375, 379, 392, 399, 409, 416, 425, 426, 433, 458, 465, 626, 626, 638, 640, 655, 660, 665, 677, 682, 686, 693, 711, 830, 830, 830, 831, 845, 848, 866, 871, 873, 932, 936, 946, 949, 964, 994, 1001], "highest_longitudinal_frequency_at_gamma_cm-1": 1031, "frequencies_at_zone_boundary_cm-1": {"q = (1/2, 1/2, 0)": [29, 29, 42, 42, 54, 54, 58, 58, 65, 65, 70, 70, 78, 78, 89, 89, 105, 105, 109, 109, 129, 129, 148, 148, 149, 149, 201, 201, 206, 206, 228, 228, 252, 252, 261, 261, 298, 298, 314, 314, 330, 330, 351, 351, 373, 373, 382, 382, 412, 412, 421, 421, 432, 432, 472, 472, 628, 628, 649, 649, 666, 666, 675, 675, 683, 683, 697, 697, 830, 830, 830, 830, 858, 858, 867, 867, 927, 927, 934, 934, 956, 956, 1017, 1017], "q = (1/2, 0, 0)": [30, 30, 40, 40, 46, 46, 50, 50, 68, 68, 76, 76, 80, 80, 84, 84, 98, 98, 105, 105, 114, 114, 150, 150, 163, 163, 201, 201, 221, 221, 232, 232, 245, 245, 271, 271, 292, 292, 306, 306, 335, 335, 348, 348, 378, 378, 385, 385, 405, 405, 423, 423, 429, 429, 472, 472, 633, 633, 646, 646, 659, 659, 678, 678, 683, 683, 702, 702, 830, 830, 830, 830, 846, 846, 871, 871, 933, 933, 939, 939, 953, 953, 1016, 1016], "q = (0, 1/2, 0)": [31, 31, 47, 47, 49, 49, 60, 60, 69, 69, 71, 71, 84, 84, 94, 94, 103, 103, 109, 109, 117, 117, 130, 130, 155, 155, 208, 208, 210, 210, 230, 230, 250, 250, 262, 262, 297, 297, 310, 310, 333, 333, 361, 361, 370, 370, 384, 384, 409, 409, 422, 422, 430, 430, 467, 467, 626, 626, 641, 641, 673, 673, 674, 674, 681, 681, 703, 703, 830, 830, 831, 831, 856, 856, 872, 872, 927, 927, 947, 947, 959, 959, 999, 999], "q = (0, 1/2, 1/2)": [46, 46, 51, 51, 60, 60, 63, 63, 65, 65, 77, 77, 85, 85, 100, 100, 104, 104, 134, 134, 146, 146, 174, 174, 183, 183, 199, 199, 219, 219, 230, 230, 247, 247, 267, 267, 296, 296, 304, 304, 336, 336, 347, 347, 362, 362, 390, 390, 406, 406, 412, 412, 424, 424, 441, 441, 624, 624, 640, 640, 668, 668, 669, 669, 693, 693, 703, 703, 840, 840, 847, 847, 860, 860, 870, 870, 913, 913, 960, 960, 972, 972, 977, 977], "q = (1/2, 1/2, 1/2)": [46, 46, 46, 46, 58, 58, 61, 61, 69, 69, 72, 72, 95, 95, 105, 105, 116, 116, 116, 116, 153, 153, 155, 155, 192, 192, 197, 197, 221, 221, 230, 230, 248, 248, 264, 264, 294, 294, 309, 309, 337, 337, 346, 346, 362, 362, 382, 382, 411, 411, 418, 418, 425, 425, 437, 437, 631, 631, 634, 634, 668, 668, 673, 673, 693, 693, 699, 699, 840, 840, 847, 847, 862, 862, 864, 864, 935, 935, 935, 935, 978, 978, 979, 979], "q = (1/2, 0, 1/2)": [49, 49, 49, 49, 57, 57, 57, 57, 74, 74, 74, 74, 97, 97, 97, 97, 135, 135, 135, 135, 158, 158, 158, 158, 183, 183, 183, 183, 221, 221, 221, 221, 254, 254, 254, 254, 300, 300, 300, 300, 338, 338, 338, 338, 380, 380, 380, 380, 414, 414, 414, 414, 433, 433, 433, 433, 631, 631, 631, 631, 668, 668, 668, 668, 699, 699, 699, 699, 844, 844, 844, 844, 864, 864, 864, 864, 937, 937, 937, 937, 977, 977, 977, 977], "q = (0, 0, 1/2)": [51, 51, 52, 52, 54, 54, 62, 62, 71, 71, 77, 77, 102, 102, 103, 103, 131, 131, 133, 133, 153, 153, 159, 159, 166, 166, 198, 198, 217, 217, 231, 231, 252, 252, 254, 254, 299, 299, 300, 300, 332, 332, 341, 341, 381, 381, 381, 381, 410, 410, 417, 417, 429, 429, 436, 436, 624, 624, 638, 638, 661, 661, 672, 672, 693, 693, 707, 707, 843, 843, 845, 845, 860, 860, 869, 869, 921, 921, 954, 954, 973, 973, 976, 976]}, "dispersion_cm-1": {"(ζ, 0, 0)": {"ζ = 0": [0, 0, 0, 16, 38, 54, 56, 58, 61, 66, 66, 71, 76, 82, 86, 90, 94, 99, 107, 112, 117, 119, 150, 161, 172, 181, 188, 192, 212, 221, 222, 236, 245, 252, 268, 276, 293, 296, 299, 316, 328, 335, 350, 355, 375, 377, 379, 392, 399, 414, 416, 425, 426, 433, 458, 477, 626, 637, 640, 650, 655, 665, 677, 679, 682, 687, 693, 711, 830, 830, 830, 831, 845, 848, 871, 873, 928, 934, 936, 946, 949, 964, 994, 1031], "ζ = 1/4*": [18, 21, 27, 36, 38, 53, 53, 60, 61, 67, 67, 68, 79, 82, 86, 87, 94, 99, 108, 110, 115, 116, 152, 157, 163, 170, 193, 203, 216, 219, 227, 236, 242, 250, 269, 274, 292, 294, 302, 311, 331, 336, 349, 352, 376, 379, 380, 389, 402, 409, 420, 424, 427, 432, 464, 476, 628, 636, 642, 649, 656, 663, 677, 678, 682, 685, 696, 708, 830, 830, 830, 831, 845, 847, 871, 872, 930, 935, 935, 946, 948, 959, 1002, 1027], "ζ = 1/2": [30, 30, 40, 40, 46, 46, 50, 50, 68, 68, 76, 76, 80, 80, 84, 84, 98, 98, 105, 105, 114, 114, 150, 150, 163, 163, 201, 201, 221, 221, 232, 232, 245, 245, 271, 271, 292, 292, 306, 306, 335, 335, 348, 348, 378, 378, 385, 385, 405, 405, 423, 423, 429, 429, 472, 472, 633, 633, 646, 646, 659, 659, 678, 678, 683, 683, 702, 702, 830, 830, 830, 830, 846, 846, 871, 871, 933, 933, 939, 939, 953, 953, 1016, 1016]}, "(0, ζ, 0)": {"ζ = 0": [0, 0, 0, 16, 38, 53, 56, 61, 61, 66, 66, 71, 76, 82, 86, 90, 93, 97, 107, 109, 116, 117, 150, 161, 172, 181, 188, 192, 212, 221, 222, 236, 245, 252, 268, 272, 293, 296, 299, 321, 328, 335, 350, 364, 369, 375, 379, 392, 399, 409, 416, 425, 426, 441, 465, 468, 626, 630, 637, 640, 660, 665, 675, 682, 686, 691, 693, 711, 830, 830, 831, 831, 845, 866, 871, 873, 921, 932, 946, 949, 956, 964, 994, 1001], "ζ = 1/4*": [17, 28, 29, 38, 49, 53, 55, 58, 63, 68, 69, 74, 79, 81, 87, 88, 98, 104, 107, 110, 114, 117, 136, 146, 163, 186, 191, 195, 207, 222, 223, 239, 241, 255, 263, 269, 295, 297, 302, 318, 330, 334, 354, 366, 367, 374, 379, 389, 402, 414, 415, 424, 425, 437, 466, 468, 625, 628, 639, 640, 664, 668, 677, 679, 685, 685, 697, 708, 830, 830, 831, 831, 848, 863, 871, 872, 923, 931, 947, 948, 956, 962, 995, 1001], "ζ = 1/2": [31, 31, 47, 47, 49, 49, 60, 60, 69, 69, 71, 71, 84, 84, 94, 94, 103, 103, 109, 109, 117, 117, 130, 130, 155, 155, 208, 208, 210, 210, 230, 230, 250, 250, 262, 262, 297, 297, 310, 310, 333, 333, 361, 361, 370, 370, 384, 384, 409, 409, 422, 422, 430, 430, 467, 467, 626, 626, 641, 641, 673, 673, 674, 674, 681, 681, 703, 703, 830, 830, 831, 831, 856, 856, 872, 872, 927, 927, 947, 947, 959, 959, 999, 999]}, "(0, 0, ζ)": {"ζ = 0": [0, 0, 0, 16, 38, 53, 56, 58, 61, 66, 67, 71, 76, 82, 86, 86, 94, 100, 107, 109, 116, 117, 151, 161, 172, 181, 188, 192, 212, 221, 225, 236, 245, 254, 268, 272, 293, 299, 302, 316, 328, 336, 350, 350, 364, 379, 392, 393, 399, 409, 419, 425, 433, 446, 458, 465, 626, 626, 638, 640, 655, 660, 677, 677, 682, 686, 711, 712, 830, 830, 831, 844, 848, 866, 871, 873, 927, 932, 936, 946, 949, 964, 994, 1001], "ζ = 1/4*": [38, 40, 42, 49, 56, 59, 61, 65, 66, 71, 71, 72, 78, 91, 91, 93, 104, 113, 117, 130, 148, 150, 155, 164, 174, 175, 187, 193, 202, 213, 230, 240, 244, 249, 254, 260, 295, 299, 303, 306, 330, 342, 343, 347, 372, 378, 392, 392, 402, 410, 411, 431, 432, 436, 445, 449, 625, 630, 630, 641, 649, 656, 674, 680, 689, 705, 707, 707, 835, 838, 841, 845, 848, 867, 869, 871, 923, 925, 942, 954, 956, 964, 987, 993], "ζ = 1/2": [51, 51, 52, 52, 54, 54, 62, 62, 71, 71, 77, 77, 102, 102, 103, 103, 131, 131, 133, 133, 153, 153, 159, 159, 166, 166, 198, 198, 217, 217, 231, 231, 252, 252, 254, 254, 299, 299, 300, 300, 332, 332, 341, 341, 381, 381, 381, 381, 410, 410, 417, 417, 429, 429, 436, 436, 624, 624, 638, 638, 661, 661, 672, 672, 693, 693, 707, 707, 843, 843, 845, 845, 860, 860, 869, 869, 921, 921, 954, 954, 973, 973, 976, 976]}}, "density_of_states": {"bin_width_cm-1": 100, "percent_of_modes": [19, 14, 12, 12, 9, 0, 12, 2, 10, 9, 1]}, "mean_frequency_cm-1": 413, "mean_frequency_by_element_cm-1": {"Cs": 67, "Be": 628, "As": 340, "O": 464}, "debye_temperature_of_the_mean_frequency_K": 792, "widest_gap_cm-1": 146, "branch_groups": [{"branches": 36, "range_cm-1": [0, 276], "kinetic_energy_percent": {"O": 46, "Cs": 33, "As": 19}}, {"branches": 4, "range_cm-1": [291, 321], "kinetic_energy_percent": {"O": 85, "As": 12}}, {"branches": 16, "range_cm-1": [328, 477], "kinetic_energy_percent": {"O": 78, "As": 14}}, {"branches": 12, "range_cm-1": [623, 712], "kinetic_energy_percent": {"Be": 76, "O": 18}}, {"branches": 8, "range_cm-1": [829, 873], "kinetic_energy_percent": {"O": 83, "As": 15}}, {"branches": 8, "range_cm-1": [913, 1031], "kinetic_energy_percent": {"O": 84}}], "zero_point_energy_meV_per_atom": 76.8, "vibrational_free_energy_meV_per_atom": {"50 K": 76, "100 K": 74, "200 K": 61, "298 K": 42, "600 K": -49, "1000 K": -225}, "vibrational_entropy_J_per_K_mol_atoms": {"50 K": 3.0, "100 K": 7.6, "200 K": 15.4, "298 K": 21.8, "600 K": 35.9, "1000 K": 47.7}, "isochoric_heat_capacity_J_per_K_mol_atoms": {"50 K": 4.7, "100 K": 8.7, "200 K": 14.1, "298 K": 17.6, "600 K": 22.3, "1000 K": 23.9}, "isochoric_specific_heat_at_298_K_J_per_g_K": 0.438, "mean_on_site_force_constant_N_per_m": {"Cs": 42, "Be": 224, "As": 834, "O": 289}, "rms_displacement_along_one_axis_at_298_K_Å": null, "rms_displacement_along_one_axis_at_0_K_Å": null, "rms_displacement_by_axis_at_298_K_Å": null}, "structure": {"cell": {"a": 9.412, "b": 8.846, "c": 5.167}, "sites": [["Cs", "4a", 0.0061, 0.1826, 0], ["Be", "4a", 0.1706, 0.405, 0.4993], ["As", "4a", 0.1742, 0.5858, 0.9977], ["O", "4a", -0.0001, 0.6225, 0.9823], ["O", "4a", 0.2228, 0.4464, 0.7921], ["O", "4a", 0.2239, 0.538, 0.3003], ["O", "4a", 0.2416, 0.2445, 0.4081]], "relaxed_in": "r²SCAN", "starting_structure": "a measured one from the Crystallography Open Database"}, "ground_state": {"method": "r²SCAN", "program": "dft", "energy_above_hull_meV_per_atom": 0, "magnetic_order": "none"}, "notes_on_the_results": {"notes": ["The zone's boundary is listed only where a wave doubles the cell. The softest mode there has 48% of its kinetic energy on Cs, 39% on O and 12% on As. O moves furthest.", "A mode at Γ or on the zone's boundary is too soft, beside the calculation's noise, to be sure of its frequency or that it's real, so the displacements are unsettled and may be far off, and the sums at 50 to 200 K are less sure than the rest."]}, "run_times": {"this_property": ["r²SCAN single point (28 atoms, 32 k-points): 26 s on 4 vCPUs (AMD EPYC).", "r²SCAN single point, 189 runs: from 9 s (28 atoms, 32 k-points) to 26 s (56 atoms, 16 k-points) on 16 vCPUs, summing to 51 min.", "r²SCAN DFPT permittivity and Born charges with their ground state (28 atoms, 24 k-points, further k-points of its own for the field's response): 21 s on 16 vCPUs (AMD EPYC).", "phonopy, phonon spectrum and thermal properties from given force constants (28 atoms): 6 s on 4 vCPUs (AMD EPYC).", "phonopy, phonon density of states from given force constants (28 atoms): 3 s on 4 vCPUs (AMD EPYC).", "phonopy, phonon dispersion from given force constants (28 atoms): 2 s on 4 vCPUs (AMD EPYC).", "Together these used 14 vCPU-hours."]}}